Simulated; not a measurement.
{"formula": "K8PuO6", "space_group": "R-3", "property": "magnetic ground state among collinear orders", "method": {"name": "r²SCAN+rVV10", "program": "dft", "known_error": "On compounds of Ce, Yb and the actinides in our tests, it told rightly whether a magnet has a net moment or is an antiferromagnet in 29 of 41, and gave moments to 30 of 43 that have no magnetic order."}, "notes": ["The moments are spins alone, and a site's is that within a sphere whose radius is about 0.4 of its atom's shortest bond.", "The values with spin–orbit coupling rest on a further run, with no atom moved and the spins started along c. All the others leave it out. A small change in an actinide's spin doesn't show that the coupling matters little.", "The polarisation is averaged over about 0.1 eV.", "A partly filled 5f shell has several states in r²SCAN, and a calculation can end in one that is up to 0.1 eV per atom above the lowest, with another gap and another ranking of the magnetic orders.", "The moments on plutonium are the spins alone, without the orbital moment, which opposes the spin and is usually as large or larger. The real moments on plutonium, and their order, may be quite different, or they may vanish.", "r²SCAN+rVV10 can give a metal moments that are too large, or that the real one lacks, and can choose the wrong order."], "caution": "Some of these results are doubtful; see the notes after them.", "structure": {"cell": {"a": 6.501, "c": 30.05}, "sites": [["K", "6c", 0, 0, 0.3334], ["K", "18f", -0.0003, 0.3526, 0.9082], ["Pu", "3a", 0, 0, 0], ["O", "18f", 0.0002, 0.7383, 0.9587]], "relaxed_in": "r²SCAN+rVV10", "starting_structure": "a guess, made by putting other elements into another crystal's structure, and relaxing or resizing it with learned potentials"}, "values": {"magnetic_order": "ferromagnetic", "kind_of_order_is_decided_in_this_method": false, "net_moment_μB_per_formula_unit": 2.01, "magnetisation_T": 0.064, "site_moments_μB": {"Pu": 2.18, "O": -0.08}, "spin_polarisation_at_fermi_level_percent": 96, "with_spin_orbit": {"sizes_of_spin_moments_μB": {"Pu": 0.0}, "net_spin_moment_μB_per_formula_unit": 0.0}, "without_it_on_the_same_k_points": {"sizes_of_spin_moments_μB": {"Pu": 2.18}, "net_spin_moment_μB_per_formula_unit": 2.0}, "list_of_orders_from_another_structure_or_filling": [{"order": "parallel spins", "energy_meV_per_magnetic_atom": 0}, {"order": "spins opposed in 2/3 of the Pu–Pu pairs at 6.50 Å and none at 10.68 Å", "energy_meV_per_magnetic_atom": 13.0}, {"order": "spins opposed in none of the Pu–Pu pairs at 6.50 Å and all at 10.68 Å", "energy_meV_per_magnetic_atom": 15.7}]}, "ground_state": {"method": "r²SCAN+rVV10", "program": "dft", "energy_above_hull_meV_per_atom": 18}, "notes_on_the_results": {"notes": ["By their coarse meshes of k-points, the list's energies can be several meV off.", "The runs in the list of orders had another structure, spin state or filling of the orbitals than the ground state, so their energies don't measure the coupling of its spins.", "One spin's valence bands overlap the other's conduction bands, or nearly do, so the crystal isn't a half-metal. For that and for its polarisation, the Fermi level is found with no smearing, since smearing would put it beyond both of those edges.", "The magnetic order is undecided, since the lowest states are too close to rank with confidence. One of them has opposed spins and no net moment, and the values are for another.", "This is the lowest state found from 12 collinear starts. The list's distances and energies, per Pu, are from rougher runs with fewer k-points, on one structure close to the final one. With the two compared states relaxed and with the full k-points, the best other state (spins opposed in none of the pairs at 6.50 Å and all at 10.68 Å) lies 0.7 meV per Pu higher. The list leaves out further states, from +25 up.", "Parallel spins gain 38 meV per Pu on leaving the crystal's symmetry, under which the electrons share a degenerate level's orbitals equally. That comes from filling some of those orbitals rather than others, together with the distortion, and mostly from the filling if the atoms hardly move.", "Spin–orbit coupling, which the search of orders leaves out, splits an f shell's levels by itself, so the real crystal may gain nothing by distorting.", "A distortion to a lower symmetry strains the crystal by up to 0.3% and shifts atoms by up to 0.01 Å, which is averaged out in the structure that is given.", "The majority spin has a gap of 0.22 eV, with the Fermi level within 0.05 eV of its upper edge. r²SCAN puts the filled 5f levels of plutonium too high and the empty ones too low, which can close a gap, and then makes its magnetic order and spin polarisation unreliable. Such salts are usually insulators, so the real crystal may well have a gap.", "The moments vanish in a run with spin–orbit coupling, so the magnetic order that is given may exist only without it."]}}